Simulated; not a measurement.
{"formula": "RaUO3", "space_group": "Imma", "property": "magnetic ground state among collinear orders", "method": {"name": "r²SCAN+U (U = 1 eV on uranium)", "program": "dft", "known_error": "On oxides and halides of Ce and uranium we have tested it on only two measured magnets, which are too few to give its error."}, "notes": ["The moments are spins alone, and a site's is that within a sphere whose radius is about 0.4 of its atom's shortest bond.", "The values with spin–orbit coupling rest on a further run, with no atom moved and the spins started along c. All the others leave it out. A small change in an actinide's spin doesn't show that the coupling matters little.", "Nearly all the compounds of Ra from which the hull is built are copies of like elements' compounds, so a missing competing phase is likelier than usual.", "The moments on uranium are the spins alone, without the orbital moment, which opposes the spin and is usually as large or larger. The real moments on uranium, and their order, may be quite different, or they may vanish.", "In our tests on UO₂, CeO₂ and CeF₃, the gap in r²SCAN+U was about 1 to 3 eV too narrow (against the measured gaps in Chen and Kaltsoyannis, J. Phys. Chem. C 126, 11426, 2022; Lukens et al., Chemical Science, 2023; and Itoh et al., Journal of Luminescence, 2009).", "With spin–orbit coupling a gap in r²SCAN+U is usually too narrow, so it needn't be nearer the real one than the gap without."], "caution": "Some of these results are doubtful; see the notes after them.", "structure": {"cell": {"a": 6.305, "b": 8.909, "c": 6.392}, "sites": [["Ra", "4e", 0, 0.25, 0.4934], ["U", "4a", 0, 0, 0], ["O", "4e", 0, 0.25, 0.938], ["O", "8g", 0.25, 0.0371, 0.25]], "relaxed_in": "r²SCAN+U (U = 1 eV on uranium)", "starting_structure": "a guess, made by putting other elements into another crystal's structure, with its cell estimated from like compounds, by learned potentials and a fit to DFT's volumes"}, "values": {"magnetic_order": "antiferromagnetic", "kind_of_order_is_decided_in_this_method": true, "net_moment_μB_per_formula_unit": 0.0, "site_moments_μB": {"U": [1.67, -1.67]}, "with_spin_orbit": {"sizes_of_spin_moments_μB": {"U": 1.57}}, "without_it_on_the_same_k_points": {"sizes_of_spin_moments_μB": {"U": 1.67}}}, "ground_state": {"method": "r²SCAN+U", "program": "dft", "energy_above_hull_meV_per_atom": 0}, "notes_on_the_results": {"notes": ["By their coarse meshes of k-points, the list's energies can be several meV off.", "The crystal's relaxation began in space group Pnma with 20 atoms in the primitive cell, and ended within 0.03 Å of the higher symmetry of space group Imma.", "Spins are opposed in all of the U–U pairs at 4.45 Å and in none at 4.49 Å. The spins form alternating (010) layers, 4.5 Å apart. The pairs that O bridges at over 140° are U–O–U at 4.45 Å (160°), all opposed; and U–O–U at 4.49 Å (163°), all parallel.", "This is the lowest state found from 18 collinear starts. The list's distances and energies, per U, are from rougher runs with fewer k-points, on the structure relaxed from parallel spins. With the two compared states relaxed and with the full k-points, this state lies 4.3 meV per U below parallel spins. The list leaves out further states, from +4.3 up.", "The electrons with a U may settle in several states, and this is the lowest that a search found in this cell."]}}